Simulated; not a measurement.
{"film": "organosilicate glass (SiCOH) with two methyl groups to three Si", "gas": "Ar", "method": "Plane-wave PAW DFT in VASP 6.6.1, at Γ, in fixed periodic cells with one neutral molecule or atom of the gas. The learned potential PET-MAD-S 1.6, with D3, proposed the sites and paths, and chose the optimiser's steps. Any structure here was then relaxed on r²SCAN+rVV10's own forces, with a cutoff of 400 eV and VASP's standard PAW datasets for most non-metals. Those settings also gave the vibrations, and leave multiple bonds such as N₂'s about 1% too long. Energies are single points at those structures, with more accurate datasets and a cutoff of 600 eV, in r²SCAN+rVV10, rev-vdW-DF2, PBE0-D3(BJ) and r²SCAN. The last lacks long-range dispersion, and any of them may prefer another site or path than the first's. Spin is assumed to be absent. Energies have no zero-point or thermal term, unless they say so.", "cells": "The film is modelled by 5 periodic cells, with no surface, which were chosen from 12 for a low energy and a wide gap. Each was built from chosen groups, with no dangling bond, by Wooten, Winer and Weaire's bond switching on our own rough springs, at a chosen 1.45 g/cm³, so its chemistry is assumed, and a deposited film has more defects. The learned potential PET-MAD-S 1.6 then relaxed each, with or without a brief anneal, and kept whichever of 50 or more local disturbances lowered it, and r²SCAN+rVV10 relaxed it to zero stress. This case tried 5 of them, with their atoms relaxed again in VASP.", "check_against_measurements": "This case has no verdict of its own. r²SCAN+rVV10's medians, with zero-point energy, were compared with measurements by marks that were set beforehand. Plain, melt-quenched amorphous SiO₂ passes, against silica glass. For He, Ne, H₂, O₂, Ar and N₂ the barriers to diffusion are off by 0.11 eV (14%) on average, and the permeabilities, at 200 to 1,000 °C, by a factor of 5. With Kr too, the permeabilities' activation energies are off by 0.16 eV (19%). Ar's barriers are too high, and O₂'s and N₂'s too low. SiO₂ of ordinary density that was built by bond switching is too open: its permeabilities are about 30 times too high, and their activation energies just miss their mark of 25%. A looser set of four barriers to diffusion, whose real films may differ from these cells, is off by 44%, and misses its mark of 35%. He's in amorphous ZrSiO₄ is within 1%, and water's is too low by under 10% in SiO₂ and by about a quarter in porous SiCOH, but H₂'s in hydrogenated carbon is six times too high. Against membranes that probably have pores or defects, with no mark, the activation energies of He and H₂ in SiC:H are six to eight times too high, and in the most methylated SiCOH, He's is about 20% too high and CO₂'s a third of the measured one. So a deposited film may pass a gas far more easily than these cells do.", "known_errors": "These are of the barrier to permeation in r²SCAN+rVV10, with percentages of the values' mean size. A case's cells scatter by 0.42 eV (37%) on average, as a standard deviation, so a median of five is itself rough. In cells of 22 films, nearly all of light elements, eight k-points or single points in a second code (our DFT code) each moved it by under 0.01 eV (under 1%) on average. Relaxing at the final settings moved it by 0.02 eV (1%), mostly through one cell that fell by a fifth. In the learned potential, eight copies of the cell with one molecule lowered it by 0.04 eV (3%) on average, and by up to 0.12 eV, in the 20 that converged. A harder search from another seed gave the same value, to 0.03 eV, in 24 of 28 cells, a lower one in two, a higher one in one, and no path in one. ", "film_alone": {"atoms_in_a_cell": {"Si": 27, "C": 18, "O": 45, "H": 54}, "density_g_per_cm3": 1.61, "median_gap_at_Γ_eV": {"r²SCAN+rVV10": 6.12, "rev-vdW-DF2": 5.34, "PBE0-D3(BJ)": 7.88, "r²SCAN": 6.26}}, "definitions": "A cell's path is the lowest that was found on which the gas can go on without end, in any one direction, through the periodic film. A window is a narrow place between two voids, and a top is a maximum of the energy along a path. The barrier to permeation is the highest top's energy minus the free gas's, and is negative where the whole path lies below that. The barrier to diffusion is that top's energy minus the cell's lowest site's, for a gas that has come to equilibrium among the sites. The gas has to stay whole, with no new covalent bond, though it may bind to a metal's ion, and H₂O, NH₃, HF and H₂ to any cation. Nothing here includes pinholes, cracks, grain boundaries, pores wider than a cell or transport after a reaction, any of which can carry far more in a real film. The potential searched the windows, dropping any hop in which the gas reacts, and it alone shows that a path joins up. DFT converged those of its tops that could be the highest, and their rivals, and then relaxed to both sides of the highest. A ring is a loop of the film's bonds at that top. The gas is followed in straight lines from the top to the minima on both sides, and may cross the smallest ring well before or after the top, which counts only if that ring is still whole. A larger ring is also named if one was found around the gas at the top. A top's lowest vibration is taken for the one along the path, and is left out. The gas's vibrations are harmonic, with the film held. One whose force constant is negative or under 0.05 eV/Å² is listed as soft, and is raised to that wherever it's used. The film's strain energy is that of its atoms as they stand, with the gas taken away, minus the relaxed film's. Two of the film's atoms count as bonded up to 0.33 Å beyond their covalent radii's sum, but not a metal to a metal, Si or Ge, nor two cations that only share an edge. A bond is listed as broken or made only if their distance also changes by more than 0.5 Å.", "cells_with_a_value": 5, "doubts": ["Some of these results are doubtful; see the notes after them."], "median_barrier_to_permeation_eV": {"r²SCAN+rVV10": 0.15, "rev-vdW-DF2": 0.26, "PBE0-D3(BJ)": 0.19, "r²SCAN": 0.34}, "methods_with_dispersion_agree_on_that": {"on_the_sign": true, "spread_eV": 0.11, "as_a_percent_of_r²SCAN+rVV10's": 73}, "median_barrier_to_diffusion_eV": {"r²SCAN+rVV10": 0.37, "rev-vdW-DF2": 0.45, "PBE0-D3(BJ)": 0.37, "r²SCAN": 0.36}, "r²SCAN+rVV10's_medians_with_the_gas's_zero-point_energy_eV": {"permeation": 0.17, "diffusion": 0.37}, "rough_permeability": {"about": "By transition-state theory at each cell's highest top alone: (kT/h) × (q_top/q_gas) × exp(−E/kT) × L²/(3V) ÷ RT. E is the barrier to permeation with no zero-point energy, L the path's repeat and V the cell's volume. q_top is the partition function of the gas's vibrations there, less the lowest, and q_gas the free ideal gas's in a unit volume, both from the bottoms of their wells. Every method takes r²SCAN+rVV10's vibrations. For a dilute gas, the flux through a film is this times the difference in pressure, divided by the thickness. It leaves out other paths and tops, tunnelling, the film's own motion and any change in the film on heating. It's therefore uncertain by a power of ten at best, and by many where the barrier is high, the film is cold or the cells differ.", "median_log10_of_mol_per_m_s_Pa": {"25 °C": {"r²SCAN+rVV10": -16.5, "rev-vdW-DF2": -18.3, "PBE0-D3(BJ)": -17.1, "r²SCAN": -19.5}, "200 °C": {"r²SCAN+rVV10": -15.4, "rev-vdW-DF2": -16.5, "PBE0-D3(BJ)": -15.8, "r²SCAN": -17.3}, "400 °C": {"r²SCAN+rVV10": -14.8, "rev-vdW-DF2": -15.6, "PBE0-D3(BJ)": -15.1, "r²SCAN": -16.2}}, "r²SCAN+rVV10's_in_each_cell": {"25 °C": [-24.7, -15.0, -16.5, -13.8, -18.6], "200 °C": [-20.7, -14.3, -15.4, -13.6, -16.7], "400 °C": [-18.6, -14.0, -14.8, -13.5, -15.7]}}, "by_cell": {"cell 1": {"search": "The potential tried 74 windows and relaxed 30 hops among 37 sites, in 21,072 force calls. The path repeats after 12.1 Å. DFT was run at 1 of its 5 tops, and at 5 of rival paths.", "highest_top": {"energy_above_the_free_gas_eV": {"r²SCAN+rVV10": 0.63, "rev-vdW-DF2": 0.75, "PBE0-D3(BJ)": 0.71, "r²SCAN": 0.86}, "r²SCAN+rVV10": {"it_is": "a converged saddle", "zero-point_energy_above_the_free_gas's_eV": 0.02, "gas's_wavenumbers_per_cm": [100, 150], "nearest_contacts_Å": "Ar···H 2.66, Ar···H 2.66, Ar···H 2.70, Ar···H 2.70, Ar···H 2.71, Ar···H 2.72", "gas's_Bader_charge": -0.01, "from_its_centre_to_the_untouched_film's_nearest_atom_Å": 1.14, "film's_largest_move_Å": "H 2.09", "film's_strain_energy_eV": 0.58, "film's_bonds_changed": "none", "film's_atoms_within_4_Å_of_that_centre": "H -1.13 -2.37 0.41; H -1.90 -1.58 -0.98; H -2.19 1.40 -0.72; H 1.15 -2.13 1.19; H 0.42 2.67 0.19; H 1.91 1.90 -0.42; H 1.50 -0.77 2.27; C 1.19 2.71 -0.58; C -1.76 -2.54 -0.46; C 1.32 -1.84 2.23; O 0.02 1.33 -2.90; H -0.12 1.53 2.81; H 1.61 1.26 2.57; Si 0.51 2.76 -2.29; C -2.88 2.05 -1.26; C 0.86 1.59 3.30; H -2.74 -2.87 -0.12; O -1.29 -1.33 3.52"}}, "barrier_to_diffusion_eV": {"r²SCAN+rVV10": 0.8, "rev-vdW-DF2": 0.88, "PBE0-D3(BJ)": 0.83, "r²SCAN": 0.85}, "the_step_across_that_top_in_r²SCAN+rVV10": {"gas's_move_Å": 6.5, "film's_largest_move_Å": 2.3, "smallest_ring_found_that_the_gas_passes_through": "our search found none, but can miss a large one", "top_above_the_minima_on_its_two_sides,_at_the_relaxations'_settings_eV": [0.71, 0.61]}}, "cell 2": {"search": "The potential tried 71 windows and relaxed 20 hops among 30 sites, in 9,397 force calls. The path repeats after 17.4 Å. DFT was run at 5 of its 8 tops, and at 2 of rival paths.", "highest_top": {"energy_above_the_free_gas_eV": {"r²SCAN+rVV10": 0.09, "rev-vdW-DF2": 0.08, "PBE0-D3(BJ)": 0.11, "r²SCAN": 0.25}, "r²SCAN+rVV10": {"it_is": "a converged saddle", "zero-point_energy_above_the_free_gas's_eV": 0.01, "gas's_wavenumbers_per_cm": [60, 110], "nearest_contacts_Å": "Ar···H 2.74, Ar···H 2.75, Ar···H 2.81, Ar···H 2.81, Ar···O 3.08, Ar···C 3.23", "gas's_Bader_charge": -0.01, "from_its_centre_to_the_untouched_film's_nearest_atom_Å": 1.8, "film's_largest_move_Å": "H 1.18", "film's_strain_energy_eV": 0.17, "film's_bonds_changed": "none", "film's_atoms_within_4_Å_of_that_centre": "H 0.15 -2.47 -1.16; H -1.20 1.68 1.82; H 0.12 0.85 2.67; H 1.70 -1.68 -1.49; O -1.10 2.28 -1.75; C 1.01 -2.46 -1.82; C -0.67 1.60 2.77; H 1.91 -1.24 2.53; H -1.11 -1.01 3.10; O 0.57 3.54 -0.20; O -3.33 0.88 -1.60; H -3.53 -1.53 0.31; Si -2.36 1.71 -2.58; H -1.38 1.24 3.53"}}, "barrier_to_diffusion_eV": {"r²SCAN+rVV10": 0.33, "rev-vdW-DF2": 0.29, "PBE0-D3(BJ)": 0.31, "r²SCAN": 0.31}, "the_step_across_that_top_in_r²SCAN+rVV10": {"gas's_move_Å": 4.0, "film's_largest_move_Å": 1.2, "smallest_ring_found_that_the_gas_passes_through": "our search found none, but can miss a large one", "top_above_the_minima_on_its_two_sides,_at_the_relaxations'_settings_eV": [0.13, 0.26]}}, "cell 3": {"search": "The potential tried 72 windows and relaxed 33 hops among 49 sites, in 21,442 force calls. The path repeats after 12.3 Å. DFT was run at 3 of its 6 tops, and at 4 of rival paths.", "highest_top": {"energy_above_the_free_gas_eV": {"r²SCAN+rVV10": 0.15, "rev-vdW-DF2": 0.26, "PBE0-D3(BJ)": 0.19, "r²SCAN": 0.34}, "r²SCAN+rVV10": {"it_is": "the highest of a few structures that were relaxed across the path, as no saddle converged near the proposed one", "zero-point_energy_above_the_free_gas's_eV": 0.01, "gas's_wavenumbers_per_cm": [70, 120], "nearest_contacts_Å": "Ar···H 2.46, Ar···H 2.63, Ar···H 2.81, Ar···H 2.89, Ar···H 3.00, Ar···H 3.03", "gas's_Bader_charge": 0.0, "from_its_centre_to_the_untouched_film's_nearest_atom_Å": 1.77, "film's_largest_move_Å": "H 1.36", "film's_strain_energy_eV": 0.22, "film's_bonds_changed": "none", "film's_atoms_within_4_Å_of_that_centre": "H -2.19 -0.12 1.13; H 1.66 -1.24 -1.60; H -1.68 2.23 -0.27; H 0.65 -0.37 -2.79; H 2.18 1.94 0.68; H 1.79 -2.22 1.02; C 1.36 -1.20 -2.65; O 0.85 -0.24 3.09; O -0.06 2.21 2.55; H 3.05 0.55 1.37; C 2.58 1.51 1.61; Si 1.28 1.33 2.89; H -1.49 2.35 -2.03; C -3.14 -0.45 1.55; C -2.19 2.50 -1.20; H -3.46 -1.34 1.00; O -3.32 0.00 -1.93; H -2.96 -0.72 2.59"}}, "barrier_to_diffusion_eV": {"r²SCAN+rVV10": 0.37, "rev-vdW-DF2": 0.45, "PBE0-D3(BJ)": 0.37, "r²SCAN": 0.36}}, "cell 4": {"search": "The potential tried 71 windows and relaxed 28 hops among 39 sites, in 15,140 force calls. The path repeats after 12.3 Å. DFT was run at 4 of its 6 tops, and at 0 of rival paths.", "highest_top": {"energy_above_the_free_gas_eV": {"r²SCAN+rVV10": 0.01, "rev-vdW-DF2": 0.06, "PBE0-D3(BJ)": -0.02, "r²SCAN": 0.13}, "r²SCAN+rVV10": {"zero-point_energy_above_the_free_gas's_eV": 0.01, "gas's_wavenumbers_per_cm": [60, 90], "nearest_contacts_Å": "Ar···H 2.58, Ar···H 2.92, Ar···H 2.99, Ar···H 3.15, Ar···O 3.20, Ar···H 3.32", "gas's_Bader_charge": 0.0, "from_its_centre_to_the_untouched_film's_nearest_atom_Å": 1.71, "film's_largest_move_Å": "H 1.53", "film's_strain_energy_eV": 0.17, "film's_bonds_changed": "none", "film's_atoms_within_4_Å_of_that_centre": "H 1.19 1.49 -1.73; H 1.21 -0.38 2.62; H -0.63 -1.53 2.48; H -0.48 -2.28 -2.12; O -2.63 -1.82 0.07; H 1.90 1.24 2.43; H 1.37 2.96 0.96; C 1.44 0.55 3.15; O -1.19 1.65 2.86; O -3.03 0.15 1.77; C 1.43 2.31 -2.40; Si -2.92 -1.46 1.62; C -1.56 -2.08 2.69; H 3.51 1.25 0.50; H -3.50 1.34 -0.41; C -1.27 -3.04 -2.11; H 1.24 3.26 -1.88; Si -2.84 -2.36 -1.44"}}, "barrier_to_diffusion_eV": {"r²SCAN+rVV10": 0.18, "rev-vdW-DF2": 0.24, "PBE0-D3(BJ)": 0.16, "r²SCAN": 0.19}, "the_step_across_that_top_in_r²SCAN+rVV10": {"gas's_move_Å": 5.0, "film's_largest_move_Å": 0.5, "smallest_ring_found_that_the_gas_passes_through": "our search found none, but can miss a large one", "top_above_the_minima_on_its_two_sides,_at_the_relaxations'_settings_eV": [0.17, 0.11]}}, "cell 5": {"search": "The potential tried 74 windows and relaxed 42 hops among 60 sites, in 22,905 force calls. The path repeats after 16.9 Å. DFT was run at 2 of its 5 tops, and at 4 of rival paths.", "highest_top": {"energy_above_the_free_gas_eV": {"r²SCAN+rVV10": 0.29, "rev-vdW-DF2": 0.35, "PBE0-D3(BJ)": 0.33, "r²SCAN": 0.46}, "r²SCAN+rVV10": {"it_is": "a converged saddle", "zero-point_energy_above_the_free_gas's_eV": 0.01, "gas's_wavenumbers_per_cm": [100, 130], "nearest_contacts_Å": "Ar···H 2.60, Ar···H 2.67, Ar···H 2.74, Ar···H 2.75, Ar···H 2.81, Ar···H 3.03", "gas's_Bader_charge": -0.01, "from_its_centre_to_the_untouched_film's_nearest_atom_Å": 1.54, "film's_largest_move_Å": "H 1.44", "film's_strain_energy_eV": 0.31, "film's_bonds_changed": "none", "film's_atoms_within_4_Å_of_that_centre": "H -1.24 2.15 -0.77; H -0.47 -2.63 0.03; H 2.58 0.83 0.41; H 2.51 -0.93 0.64; H -2.41 0.88 -1.17; H -2.14 -2.12 0.36; C 2.96 0.00 1.00; C -2.09 1.89 -1.41; C -1.35 -2.82 0.65; H 1.79 1.84 -1.92; O 1.07 0.07 3.17; O -1.13 -1.33 3.20; H 2.55 -1.37 -2.35; Si -0.97 -2.77 2.45; Si 2.64 0.18 2.80; Si -0.36 -0.08 3.87"}}, "barrier_to_diffusion_eV": {"r²SCAN+rVV10": 0.55, "rev-vdW-DF2": 0.58, "PBE0-D3(BJ)": 0.53, "r²SCAN": 0.53}, "the_step_across_that_top_in_r²SCAN+rVV10": {"gas's_move_Å": 7.0, "film's_largest_move_Å": 0.9, "smallest_ring_found_that_the_gas_passes_through": "our search found none, but can miss a large one", "top_above_the_minima_on_its_two_sides,_at_the_relaxations'_settings_eV": [0.41, 0.54]}}}, "notes_on_the_results": {"doubts": ["The relaxations from the two sides of cell 3's highest top ended in about the same place, so DFT hasn't shown what it joins."]}, "run_times": ["r²SCAN+rVV10 relaxation and vibrations of the free gas, in VASP (1 atoms): 98 s on 16 vCPUs (Intel Xeon).", "single points in r²SCAN+rVV10, then rev-vdW-DF2, then r²SCAN, then PBE0-D3(BJ), in VASP, 16 runs (1 to 145 atoms): 177 to 2,418 s each on 16 vCPUs (AMD EPYC, Intel Xeon).", "r²SCAN+rVV10 relaxation of the film alone, in VASP, 10 runs (144 atoms): 234 to 4,065 s each on 16 vCPUs (AMD EPYC, Intel Xeon).", "the search for sites and paths with the learned potential PET-MAD-S 1.6, 5 runs (145 atoms): 1,799 to 4,375 s each on 16 vCPUs (AMD EPYC).", "r²SCAN+rVV10 relaxation of the gas at a site, in VASP, 20 runs (145 atoms): 171 to 740 s each on 16 vCPUs (AMD EPYC, Intel Xeon).", "r²SCAN+rVV10 search for the saddle at a top, in VASP, 30 runs (145 atoms): 420 to 1,890 s each on 16 vCPUs (AMD EPYC, Intel Xeon).", "r²SCAN+rVV10 relaxations from both sides of the highest top, in VASP, 5 runs (145 atoms): 1,045 to 1,882 s each on 16 vCPUs (AMD EPYC).", "single points in r²SCAN+rVV10, in VASP, 10 runs (144 atoms): 329 to 530 s each on 16 vCPUs (AMD EPYC, Intel Xeon).", "r²SCAN+rVV10 vibrations of the gas in the held film, in VASP, 10 runs (145 atoms): 407 to 665 s each on 16 vCPUs (AMD EPYC, Intel Xeon)."]}